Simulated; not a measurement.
{"title": "Pt dissolved in ZrSi₂", "series": ["Guests in ZrSi₂, between the sites", "Guests in ZrSi₂, on the Si site", "Guests in ZrSi₂, on the Zr site", "Pt in silicides, between the sites", "Pt in silicides, on a metal's site", "Pt in silicides, on a non-metal's site"], "method": "Plane-wave PAW DFT in our DFT code, in a neutral periodic cell of the ideal crystal, of fixed size, at 0 K, with no zero-point energy or spin–orbit coupling. The learned potential PET-MAD-S 1.6 proposed starting structures, and gives none of the values. r²SCAN relaxed them with quicker settings: a 2×2×2 k-mesh, a smearing of 0.2 eV, coarser grids, larger cores for a host's late metals, and plane waves that fade out around 390 eV. r²SCAN's energies are single points at those structures, on a 5×5×5 mesh (interpolated from a coarser one) with that cutoff at 570 eV and a search for lower electronic and magnetic states, and are extrapolated from a smearing of 0.1 eV to none. PBEsol, RPBE and optB86b-vdW gave single points on the coarse mesh, with spin only where r²SCAN has moments and with those structures stretched to each one's own lattice, and take r²SCAN's correction for the mesh.", "definitions": "A solution energy is that of putting one guest atom in the crystal, and is positive where that costs energy. The guest comes from face-centred cubic Pt. A removed host atom goes to a reservoir at either of two limits. Each is where the host meets that pure element (hexagonal close-packed Zr; diamond-cubic Si) or, if that comes first, where the other element's vacancies cost nothing. Each method has its own limits, which are named as in r²SCAN. These are outer bounds, which ignore antisites, the host's other compounds and any that the guest would form. A relaxation volume is by how much the defect would swell the crystal at a fixed shape (which the bulk modulus also assumes), from the cell's pressure. The strain energy is roughly what that swelling would take off the solution energy, and hasn't been taken off. A route's highest saddle includes the making of any vacancy, and so is its activation energy in equilibrium, along its easiest direction. Routes and sites that aren't listed aren't compared, and may be lower.", "known_errors": "These solution energies haven't been checked against measurements. Interstitials' barriers in compounds haven't been checked against measurements. In compounds, activation energies were on average 51% off the measured ones, and 9 of 10 were too high. That misses our mark for the values. In tests, a final mesh 1.6 times as dense moved 9 solution energies by 0.03 eV on average (0.9% of their size, and 0.06 eV at most). Cells of twice the size moved 15 solution energies by 0.05 eV on average (1.4% of their size, and 0.19 eV at most). VASP in our DFT code's place moved 9 solution energies by 0.01 eV on average (0.3% of their size, and 0.03 eV at most).", "doubts": ["Some of these results are doubtful; see the notes after them."], "host": {"name": "ZrSi₂", "structure": "ZrSi₂ type (C49)", "space_group": "Cmcm (63)", "r²SCAN lattice constants, Å": [3.688, 14.868, 3.666], "r²SCAN bulk modulus, GPa": 133, "supercell": "120 sites, at least 13.93 Å from their images", "formation energy, eV per atom": {"r²SCAN": -0.66, "PBEsol": -0.76, "RPBE": -0.63, "optB86b-vdW": -0.67}, "r²SCAN mean Bader charges, e": {"Zr": 1.44, "Si": -0.72}, "r²SCAN chemical potentials, in eV from the pure elements'": {"Zr-rich (where Si vacancies cost nothing)": {"Zr": -0.4, "Si": -0.79}, "Si-rich": {"Zr": -1.99, "Si": 0.0}}}, "sites": {"on the Zr site": {"solution energy, eV": {"against pure Zr": {"r²SCAN": 2.45, "PBEsol": 2.64, "RPBE": 2.3, "optB86b-vdW": 2.52}, "Zr-rich (where Si vacancies cost nothing)": {"r²SCAN": 2.04, "PBEsol": 2.64, "RPBE": 2.07, "optB86b-vdW": 2.52}, "Si-rich": {"r²SCAN": 0.46, "PBEsol": 0.36, "RPBE": 0.41, "optB86b-vdW": 0.51}}, "agreement": "r²SCAN, PBEsol, RPBE and optB86b-vdW put its value against pure Zr from 2.30 to 2.64 eV, a spread of 14% of r²SCAN's value.", "in r²SCAN": {"guest's nearest atoms' distances, Å": {"Si": [2.3, 2.41, 2.42, 2.52, 2.66, 2.68]}, "guest's Bader charge, e": -1.6, "guest's Bader volume, Å³": 22.7, "guest's moment, μB": 0.0, "relaxation volume, Å³": 1.7, "those distances in the perfect crystal, Å": {"Si": [2.72, 2.72, 2.72, 2.72, 2.82, 2.82, 2.82, 2.82, 2.98, 2.98]}, "guest's distance from the site, Å": 0.94, "largest move of a host atom, Å": 0.35, "strain energy of the fixed cell, eV": 0.0, "atoms around the guest (x y z from it, Å)": "Si 0.02 -1.52 1.73; Si -1.94 -1.39 -0.37; Si 1.96 -1.38 -0.37; Si 0.02 -1.27 -2.18; Si -1.66 1.59 1.34; Si 1.69 1.59 1.34; Si -1.70 1.65 -2.15; Si 1.74 1.65 -2.15; Zr 0.02 0.83 3.31"}}, "on the Si site": {"solution energy, eV": {"against pure Si": {"r²SCAN": -1.09, "PBEsol": -0.82, "RPBE": -0.98, "optB86b-vdW": -0.91}, "Zr-rich (where Si vacancies cost nothing)": {"r²SCAN": -1.88, "PBEsol": -1.96, "RPBE": -1.81, "optB86b-vdW": -1.91}, "Si-rich": {"r²SCAN": -1.09, "PBEsol": -0.82, "RPBE": -0.98, "optB86b-vdW": -0.91}}, "agreement": "r²SCAN, PBEsol, RPBE and optB86b-vdW put its value against pure Si from -1.09 to -0.82 eV, a spread of 25% of r²SCAN's value.", "in r²SCAN": {"guest's nearest atoms' distances, Å": {"Si": [2.52, 2.52, 2.52, 2.52], "Zr": [2.89, 2.89, 2.9, 2.9]}, "guest's Bader charge, e": -1.35, "guest's Bader volume, Å³": 21.5, "guest's moment, μB": 0.0, "relaxation volume, Å³": 1.7, "those distances in the perfect crystal, Å": {"Si": [2.6, 2.6, 2.6, 2.6], "Zr": [2.82, 2.82, 2.82, 2.82]}, "guest's distance from the site, Å": 0.01, "largest move of a host atom, Å": 0.08, "strain energy of the fixed cell, eV": 0.0, "atoms around the guest (x y z from it, Å)": "Si -1.79 -0.02 1.78; Si 1.79 -0.02 1.78; Si -1.79 -0.02 -1.78; Si 1.79 -0.02 -1.78; Zr 1.90 2.17 0.00; Zr -1.90 2.17 0.00; Zr 0.00 -2.20 1.89; Zr 0.00 -2.20 -1.89; Si 0.00 2.86 -1.82; Si 0.00 2.86 1.82; Si -1.82 -2.88 0.00; Si 1.82 -2.88 0.00", "each Wyckoff site's energy over the lowest, with the quicker settings, eV": [["4c", 0.44], ["4c", 0.0]]}}, "added, as an interstitial": {"solution energy, eV": {"r²SCAN": -0.71, "PBEsol": -0.45, "RPBE": -0.48, "optB86b-vdW": -0.36}, "agreement": "r²SCAN, PBEsol, RPBE and optB86b-vdW put it from -0.71 to -0.36 eV, a spread of 49% of r²SCAN's value.", "in r²SCAN": {"form": "The guest lies off the sites, 1.99 Å from the nearest.", "guest's nearest atoms' distances, Å": {"Si": [2.34, 2.34, 2.34, 2.34, 2.36], "Zr": [2.95, 3.0, 3.0, 3.0, 3.0]}, "guest's Bader charge, e": -2.7, "guest's Bader volume, Å³": 23.1, "guest's moment, μB": 0.0, "relaxation volume, Å³": 19.1, "atoms around the guest (x y z from it, Å)": "Si 0.00 0.79 2.20; Si 0.00 0.79 -2.20; Si 2.20 0.81 0.00; Si -2.20 0.81 0.00; Si 0.00 -2.36 0.00; Zr 0.00 2.95 0.00; Zr -1.88 -1.39 1.88; Zr -1.88 -1.39 -1.88; Zr 1.88 -1.39 1.88; Zr 1.88 -1.39 -1.88", "strain energy of the fixed cell, eV": 0.07}}}, "compared": {"Zr-rich (where Si vacancies cost nothing)": {"lowest of these sites": {"r²SCAN": "Si site", "PBEsol": "Si site", "RPBE": "Si site", "optB86b-vdW": "Si site"}, "each route's highest saddle over the guest on its lowest site, eV": {"as an interstitial": {"r²SCAN": 3.77, "PBEsol": 4.05, "RPBE": 3.75, "optB86b-vdW": 4.07}, "by Zr vacancies": {"r²SCAN": 10.45, "PBEsol": 11.67, "RPBE": 10.14, "optB86b-vdW": 11.21}, "by Si vacancies": {"r²SCAN": 1.94, "PBEsol": 2.12, "RPBE": 1.87, "optB86b-vdW": 1.98}}, "lowest of these routes": {"r²SCAN": "by Si vacancies", "PBEsol": "by Si vacancies", "RPBE": "by Si vacancies", "optB86b-vdW": "by Si vacancies"}}, "Si-rich": {"lowest of these sites": {"r²SCAN": "Si site", "PBEsol": "Si site", "RPBE": "Si site", "optB86b-vdW": "Si site"}, "each route's highest saddle over the guest on its lowest site, eV": {"as an interstitial": {"r²SCAN": 2.97, "PBEsol": 2.91, "RPBE": 2.92, "optB86b-vdW": 3.06}, "by Zr vacancies": {"r²SCAN": 6.49, "PBEsol": 5.97, "RPBE": 5.99, "optB86b-vdW": 6.18}, "by Si vacancies": {"r²SCAN": 2.73, "PBEsol": 3.26, "RPBE": 2.7, "optB86b-vdW": 2.98}}, "lowest of these routes": {"r²SCAN": "by Si vacancies", "PBEsol": "as an interstitial", "RPBE": "by Si vacancies", "optB86b-vdW": "by Si vacancies"}}}, "notes_on_the_results": {"doubts": ["The route by Zr vacancies has doubts, which its own record lists."]}, "run_times": ["r²SCAN relaxation of the perfect supercell, in our DFT code (120 atoms): 83 s on 16 vCPUs (AMD EPYC).", "r²SCAN single points at the full cutoff, on the fine mesh with a search for lower electronic states, and on the coarse mesh, in our DFT code, 8 runs (120 to 121 atoms): 34 to 41 s each on one H100.", "single points in PBEsol, RPBE, optB86b-vdW, in our DFT code, 4 runs (120 to 121 atoms): 10 to 31 s each on one H100.", "relaxations of a reference crystal or molecule in each functional, in our DFT code, 8 runs (1 to 8 atoms): 11 to 342 s each on 8 vCPUs (AMD EPYC, Intel Xeon, Intel Xeon Platinum 8259CL).", "a search for single sites' forms with the learned potential PET-MAD-S 1.6, which only proposes structures, 2 runs (120 atoms): 184 to 207 s each on 4 vCPUs (AMD EPYC).", "r²SCAN relaxations of one site, in our DFT code, 2 runs (120 atoms): 125 to 205 s each on 8 vCPUs (Intel Xeon 6975P-C).", "a search for forms and paths with the learned potential PET-MAD-S 1.6, which only proposes structures (121 atoms): 2,086 s on 8 vCPUs (AMD EPYC).", "a stretch of the search for the lowest path, which is many r²SCAN relaxations and elastic bands, in our DFT code (121 atoms): 246 s on one H100."]}